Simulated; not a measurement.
{"formula": "C16H14N4OS", "space_group": "P-1", "property": "band gap", "method": {"name": "HSE06, without phonons or spin–orbit coupling, but for the values that name the coupling", "program": "dft", "known_error": ""}, "notes": ["Coordinates of k are in the reciprocal axes of the conventional cell."], "caution": "The crystal's structure or ground state is in some doubt; see the notes after the results.", "structure": {"cell": {"a": 7.691, "b": 10.31, "c": 9.912, "alpha": 90.1, "beta": 102.1, "gamma": 112.38}, "sites": [["C", "2i", 0.0074, 0.3181, 0.0278], ["C", "2i", 0.1064, 0.3782, 0.413], ["C", "2i", 0.1267, 0.2687, 0.4861], ["C", "2i", 0.1886, 0.628, 0.3818], ["C", "2i", 0.2071, 0.7233, 0.0074], ["C", "2i", 0.2213, 0.5181, 0.4653], ["C", "2i", 0.2538, 0.897, 0.3282], ["C", "2i", 0.2607, 0.2983, 0.6122], ["C", "2i", 0.2942, 0.6576, 0.9361], ["C", "2i", 0.3428, 0.9868, 0.769], ["C", "2i", 0.3298, 0.8327, 0.1085], ["C", "2i", 0.3568, 0.5473, 0.5914], ["C", "2i", 0.3884, 0.1831, 0.9413], ["C", "2i", 0.3758, 0.4369, 0.6645], ["C", "2i", 0.4686, 0.1145, 0.8671], ["C", "2i", 0.494, 0.7027, 0.9632], ["H", "2i", 0.0013, 0.3576, 0.3156], ["H", "2i", 0.0447, 0.2419, 0.092], ["H", "2i", 0.0638, 0.3211, 0.9352], ["H", "2i", 0.0792, 0.4217, 0.0856], ["H", "2i", 0.0387, 0.1605, 0.4465], ["H", "2i", 0.2035, 0.5707, 0.8587], ["H", "2i", 0.3269, 1.011, 0.6607], ["H", "2i", 0.1987, 0.9436, 0.7895], ["H", "2i", 0.2329, 0.1436, 0.9261], ["H", "2i", 0.2747, 0.2127, 0.6701], ["H", "2i", 0.4022, 0.9055, 0.7796], ["H", "2i", 0.4402, 0.3495, 0.0927], ["H", "2i", 0.4469, 0.6551, 0.633], ["H", "2i", 0.5198, 0.5423, 0.2374], ["O", "2i", 0.063, 0.6062, 0.2785], ["N", "2i", 0.1169, 0.0324, 0.2417], ["N", "2i", 0.1723, 0.9812, 0.3608], ["N", "2i", 0.1597, -0.0172, 0.1388], ["N", "2i", 0.2481, 0.8978, 0.1907], ["S", "2i", 0.3585, 0.8078, 0.4451]], "relaxed_in": "r²SCAN+rVV10", "starting_structure": "a measured one from the Crystallography Open Database"}, "values": {"band_gap_eV": 3.85, "gap_type": "indirect", "valence_top_at": "zone-boundary point k = (0.5, 0, −0.5)", "conduction_bottom_at": "zone-boundary point k = (0, 0, 0.5)", "least_direct_gap_eV": 3.92, "least_direct_gap_at": "zone-boundary point k = (0, 0.5, −0.5)", "band_gap_with_spin_orbit_eV": 3.85}, "ground_state": {"method": "r²SCAN+rVV10", "program": "dft", "energy_above_hull_meV_per_atom": 264, "band_gap_eV": 3.06, "magnetic_order": "none"}, "notes_on_the_results": {"notes": ["Spin–orbit coupling doesn't change the gap in r²SCAN on this structure, and so is taken not to change HSE06's.", "The remaining notes are on the crystal's structure and ground state.", "The crystal's relaxation moved far from the starting structure.", "Its volume ends 9% smaller and its cell's c ends 11% shorter than in the measured structure from which it began. The calculation leaves out thermal and zero-point expansion."]}, "run_times": {"this_property": ["HSE06 single point with band energies (72 atoms, 12 k-points, bands at 7 k-points): 51 s on 32 vCPUs (Intel Xeon).", "r²SCAN single point, 2 runs (72 atoms): 6 s (12 k-points) and 23 s (60 k-points) on 16 vCPUs (AMD EPYC).", "r²SCAN single point with band energies, 3 runs (72 atoms, 12 k-points): from 21 s (bands at 68 k-points) to 26 s (bands at 15 k-points) on 16 vCPUs, summing to 71 s.", "r²SCAN+SOC single point with band energies (72 atoms, 12 k-points, with a search for the band edges over many further k-points): 30 s on 16 vCPUs (AMD EPYC).", "Together these used 62 vCPU-minutes.", "Of these, the runs added for a study of the band edges with spin–orbit coupling (methods run: r²SCAN, r²SCAN+SOC) used 35 vCPU-minutes.", "A calculation may also rest on runs that weren't added for it."]}}